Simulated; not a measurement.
{"series": "β-Hydride elimination from nBu in M(nBu)Cl2, in the gas", "what_changes": "the central atom, M", "about": "These values are gathered from the members' own records, and the series may have further members that aren't given here. A pair of members is compared in the methods that have both. The methods disagree on it if two put it in opposite orders, each by more than any stated margin, and it's otherwise too close to tell if one is within that margin. Signs are counted likewise. A percentage is null where the mean size is within the margin. Agreement between methods doesn't show that they're right.", "quantities": [{"quantity": "the reaction's enthalpy at 298 K, in kJ/mol", "methods_and_checks": ["Single points, in Gaussian bases, on PBE0-D3(BJ) structures, with shared vibrational and spin–orbit terms. CCSD(T) is in a triple-zeta basis, with MP2's correction to quadruple zeta. A member may never have been made. The check that follows covers only the members that are marked as within it. On 16 measured enthalpies of reductive elimination (of H2, CH4, SiH4 or a halogen, mostly from groups 13 and 14), ωB97M-V is off by a mean of 11 kJ/mol (3.7%), and passes the marks that were set beforehand."], "members": [{"member": "B(nBu)Cl2", "ωB97M-V": 137.0, "PBE0-D3(BJ)": 147.9, "r²SCAN-D4": 139.3, "ωB97M(2)": 137.4, "CCSD(T)": 131.7}, {"member": "Al(nBu)Cl2", "ωB97M-V": 130.0, "PBE0-D3(BJ)": 142.3, "r²SCAN-D4": 132.3, "ωB97M(2)": 127.7, "CCSD(T)": 121.8}, {"member": "Ga(nBu)Cl2", "ωB97M-V": 120.9, "PBE0-D3(BJ)": 132.7, "r²SCAN-D4": 124.4, "ωB97M(2)": 123.0, "CCSD(T)": 121.2}, {"member": "In(nBu)Cl2", "ωB97M-V": 108.4, "PBE0-D3(BJ)": 121.3, "r²SCAN-D4": 113.3, "ωB97M(2)": 113.1, "CCSD(T)": 112.1}], "agreement": {"margin": 4.0, "all methods": {"on_each_member's_sign": {"agree": 4, "disagree": 0}, "on_each_pair's_order": {"agree": 5, "disagree": 0, "too_close_to_tell": 1}}, "PBE0-D3(BJ) against ωB97M-V": {"on_each_member's_sign": {"agree": 4, "disagree": 0}, "on_each_pair's_order": {"agree": 6, "disagree": 0}, "mean_difference": 12.0, "mean_absolute_difference_as_percent_of_the_mean_size": 9.7, "mean_absolute_difference_in_changes_between_members_as_percent_of_their_mean_size": 6.8}, "r²SCAN-D4 against ωB97M-V": {"on_each_member's_sign": {"agree": 4, "disagree": 0}, "on_each_pair's_order": {"agree": 6, "disagree": 0}, "mean_difference": 3.25, "mean_absolute_difference_as_percent_of_the_mean_size": 2.6, "mean_absolute_difference_in_changes_between_members_as_percent_of_their_mean_size": 9.5}, "ωB97M(2) against ωB97M-V": {"on_each_member's_sign": {"agree": 4, "disagree": 0}, "on_each_pair's_order": {"agree": 6, "disagree": 0}, "mean_difference": 1.22, "mean_absolute_difference_as_percent_of_the_mean_size": 1.9, "mean_absolute_difference_in_changes_between_members_as_percent_of_their_mean_size": 23.9}, "CCSD(T) against ωB97M-V": {"on_each_member's_sign": {"agree": 4, "disagree": 0}, "on_each_pair's_order": {"agree": 5, "disagree": 0, "too_close_to_tell": 1}, "mean_difference": -2.38, "mean_absolute_difference_as_percent_of_the_mean_size": 3.5, "mean_absolute_difference_in_changes_between_members_as_percent_of_their_mean_size": 43.5}}}, {"quantity": "the saddle point's enthalpy over the separate reactants at 298 K, in kJ/mol", "methods_and_checks": ["Single points, in Gaussian bases, on PBE0-D3(BJ) structures, with shared vibrational and spin–orbit terms. CCSD(T) is in a triple-zeta basis, with MP2's correction to quadruple zeta. A member may never have been made. The check that follows covers only the members that are marked as within it. A check on 9 measured activation energies (of β-hydride elimination from alkyls of B, Al and Ga, and of the decay of SiH4, Si2H6 and GeH4) missed its marks, as only 5 gave a saddle in PBE0. With ωB97M-V added for such saddles, 9 of the same cases give one, and ωB97M-V is off by a mean of 10 kJ/mol (6.3%), and most on Si2H6, whose saddle lies under its products. Its changes between like molecules are 83% off, and too few are clear for a verdict."], "members": [{"member": "B(nBu)Cl2", "note": "It's within the check.", "ωB97M-V": 151.7, "PBE0-D3(BJ)": 148.4, "r²SCAN-D4": 147.3, "ωB97M(2)": 156.8, "CCSD(T)": 158.1}, {"member": "Al(nBu)Cl2", "note": "It's within the check.", "ωB97M-V": 138.8, "PBE0-D3(BJ)": 132.6, "r²SCAN-D4": 120.3, "ωB97M(2)": 141.5, "CCSD(T)": 140.5}, {"member": "Ga(nBu)Cl2", "note": "It's within the check.", "ωB97M-V": 176.1, "PBE0-D3(BJ)": 171.7, "r²SCAN-D4": 162.1, "ωB97M(2)": 176.4, "CCSD(T)": 175.9}, {"member": "In(nBu)Cl2", "ωB97M-V": 185.5, "PBE0-D3(BJ)": 185.3, "r²SCAN-D4": 176.4, "ωB97M(2)": 187.6, "CCSD(T)": 190.6}], "agreement": {"margin": 4.0, "all methods": {"on_each_member's_sign": {"agree": 4, "disagree": 0}, "on_each_pair's_order": {"agree": 6, "disagree": 0}}, "PBE0-D3(BJ) against ωB97M-V": {"on_each_member's_sign": {"agree": 4, "disagree": 0}, "on_each_pair's_order": {"agree": 6, "disagree": 0}, "mean_difference": -3.52, "mean_absolute_difference_as_percent_of_the_mean_size": 2.2, "mean_absolute_difference_in_changes_between_members_as_percent_of_their_mean_size": 11.6}, "r²SCAN-D4 against ωB97M-V": {"on_each_member's_sign": {"agree": 4, "disagree": 0}, "on_each_pair's_order": {"agree": 6, "disagree": 0}, "mean_difference": -11.5, "mean_absolute_difference_as_percent_of_the_mean_size": 7.1, "mean_absolute_difference_in_changes_between_members_as_percent_of_their_mean_size": 28.7}, "ωB97M(2) against ωB97M-V": {"on_each_member's_sign": {"agree": 4, "disagree": 0}, "on_each_pair's_order": {"agree": 6, "disagree": 0}, "mean_difference": 2.55, "mean_absolute_difference_as_percent_of_the_mean_size": 1.6, "mean_absolute_difference_in_changes_between_members_as_percent_of_their_mean_size": 9.1}, "CCSD(T) against ωB97M-V": {"on_each_member's_sign": {"agree": 4, "disagree": 0}, "on_each_pair's_order": {"agree": 6, "disagree": 0}, "mean_difference": 3.25, "mean_absolute_difference_as_percent_of_the_mean_size": 2.1, "mean_absolute_difference_in_changes_between_members_as_percent_of_their_mean_size": 14.1}}}]}